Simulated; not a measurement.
{"material": "amorphous LaAlO₃", "defect": "Cl in place of O", "method": "These results are calculated by density functional theory, in the hybrid HSE06 unless a key names another functional. The film is modelled by 6 periodic cells, with no surface, which were chosen from 8 for a low energy and a wide gap. First the learned potential PET-MAD-S 1.6 quenched them from the melt at about 60 K/ps, with springs to keep hot anions from pairing. r²SCAN then aged each by keeping whichever of over 100 local disturbances lowered it, and r²SCAN+rVV10 relaxed it to zero stress. Plain r²SCAN then relaxed its atoms once more. Each site is a random O atom of a cell. The film only relaxes about the defect, and isn't melted or annealed with it, so an impurity that was there during growth may be bonded otherwise. Our plane-wave PAW DFT code relaxed each charge at fixed volume and spin, first in r²SCAN (500 eV) from distorted starts and from the neighbouring charges' structures, and then in HSE06 (450 eV) from the best of those, at the k-point (¼, ¼, ¼), with Γ too for the band edges. Spin–orbit coupling and zero-point motion are left out. Charged cells have Kumagai and Oba's correction, and vertical levels that of Gake et al., both in our own code, with the film's dielectric constants from perturbation theory in r²SCAN, at Γ in one to three of its cells.", "known_error": "In our tests, mostly on vacancies, H and main-group guests in oxides and nitrides, a site's thermodynamic level in HSE06 moved by 0.05 eV in VASP at the same structures (root mean square), by 0.2 in a cell four times as large, and by 0.2 with 60% more starts, which moved a mean of six sites by 0.1. Most hardly moved, and a few by 1 eV or more. Those starts moved HSE06's vertical levels by 0.4 eV, and formation energies in both HSE06 and r²SCAN by 0.2, apart from two sites in Si₃N₄. Where we compared them, HSE06's gaps of such cells lay from about 1.5 eV under measured ones (SiO₂ and AlN) to about 1 over (Nb₂O₅), so whether a level near an edge is in a real film's gap isn't settled.", "check_against_measurements": "In HSE06, eleven vertical levels in amorphous oxides were 0.9 eV from measured absorption, photoemission and detrapping energies (root mean square), which misses our bar of 0.6, though an absorption also has the attraction that these leave out. The error in a change was 1.2 eV, against 2.1 for predicting none. HSE06's thermodynamic levels in two silicate glasses failed against redox potentials in melts: under 80% of pairs were in order, and changes were worse than predicting none. A melt compensates each charge and these cells don't, and the errors follow the defect's charge, by about 1 eV for each unit.", "definitions": "A level is the Fermi level at which two relaxed charges are equal in energy, whatever barrier lies between them. A vertical level keeps the atoms of its first charge, and has no attraction between electron and hole. Each method's edges are its own highest filled and lowest empty levels of the same cell with nothing added. They can be tail states, and they and the film's own traps can lie on the miscoordinated atoms that a fast quench leaves. U is the level at which a charge gains an electron less that at which it loses one. It is given only at sites where every carrier is on or beside the defect, so its mean needn't be the difference of the mean levels. A carrier counts as spread if under about half of it lies in a sphere of 15 atoms' volume. So small a cell can't hold a shallow, hydrogen-like state. A state with no unpaired electron is spin-restricted. Each method has its own state of each charge, which is the lowest that it found, except that one with a spread carrier has to be 0.7 eV lower to count, and one with a carrier trapped elsewhere 0.5 eV. Charges that weren't tried can be lower, as the film itself can trap further carriers. A bond is any contact within 0.45 Å of the covalent radii's sum that no third atom bridges at over 80°. Formation energies have the Fermi level at the method's own valence edge, and exchange atoms with Cl₂ molecules and O₂ molecules. They leave out what the glass itself gained, where undoing the defect shows a gain. An atom's spin or share is that in its Voronoi cell.", "charges_tried": ["+1", "0", "−1"], "site": "1 of 6", "place_angstrom": [2.56, 10.01, 5.87], "bonds_of_the_O_that_was_there_in_r2scan": "Al at 1.71, Al at 1.75, La at 2.62 Å", "the_host_cells_atoms_by_number_of_bonds_in_r2scan": {"Al": {"4": 18, "5": 3}, "La": {"6": 6, "7": 9, "8": 5, "9": 1}, "O": {"3": 19, "4": 42, "5": 2}}, "structure_before_relaxing_made_from_the_r2scan_host": {"lattice_angstrom": [[11.308, -0.097, 0.206], [-0.097, 11.416, 0.007], [0.204, 0.007, 11.607]], "positions_angstrom": {"Al1": [1.47, 2.74, 6.25], "Al2": [2.61, 8.55, 4.9], "Al3": [5.11, 5.37, 9.05], "Al4": [10.72, 0.56, 5.37], "Al5": [3.9, 3.0, 1.41], "Al6": [9.84, 9.94, 7.42], "Al7": [2.59, 4.5, 3.79], "Al8": [10.85, 7.65, 5.43], "Al9": [9.4, 4.23, 0.49], "Al10": [3.88, 0.74, 11.05], "Al11": [4.68, 2.21, 4.29], "Al12": [1.26, 10.45, 0.66], "Al13": [3.54, 9.13, 10.35], "Al14": [1.08, 6.88, 10.67], "Al15": [7.06, 7.38, 7.76], "Al16": [10.46, 9.15, 10.4], "Al17": [0.74, 9.8, 3.15], "Al18": [0.61, 4.41, 1.35], "Al19": [4.67, 7.02, 3.39], "Al20": [3.34, 0.16, 5.91], "Al21": [7.64, 9.97, 2.11], "La22": [6.93, 4.98, 2.39], "La23": [7.05, 3.17, 10.75], "La24": [7.0, 4.27, 6.32], "La25": [4.63, 10.68, 2.52], "La26": [1.61, 1.46, 2.86], "La27": [2.09, 5.69, 7.29], "La28": [3.55, 5.96, 0.56], "La29": [10.14, 7.19, 1.77], "La30": [7.06, 10.79, 10.01], "La31": [7.03, 7.64, 11.42], "La32": [4.37, 8.85, 7.37], "La33": [9.77, 5.81, 8.59], "La34": [1.37, 3.31, 9.9], "La35": [1.24, 11.2, 8.58], "La36": [10.24, 0.76, 11.65], "La37": [6.98, 11.3, 6.13], "La38": [7.73, 7.98, 4.71], "La39": [4.73, 2.14, 8.08], "La40": [10.33, 4.53, 4.85], "La41": [9.42, 1.89, 8.11], "La42": [8.16, 1.67, 3.16], "O43": [8.83, -0.09, 1.9], "O44": [5.46, 1.11, 10.31], "O45": [1.05, 4.07, 3.05], "O46": [3.28, 5.95, 3.18], "O47": [8.37, 1.33, 10.23], "O48": [6.22, 4.05, 8.69], "O49": [2.42, 3.74, 0.78], "O50": [3.03, 7.37, 6.08], "O51": [0.83, 0.72, 0.96], "O52": [9.27, 3.98, 6.99], "O53": [4.03, 8.61, 3.82], "O54": [9.3, 4.18, 10.26], "O55": [8.14, 8.28, 2.21], "O56": [8.94, 9.78, 10.97], "O57": [5.25, 9.03, 9.96], "O58": [11.01, 3.25, 0.4], "O59": [10.76, 9.21, 8.68], "O60": [0.01, 11.2, 3.86], "O61": [0.2, 9.25, 1.59], "O62": [5.29, 3.91, 0.98], "O63": [2.28, 4.11, 5.46], "O64": [8.03, 6.43, 6.65], "O65": [5.95, 1.5, 3.35], "O66": [5.06, 2.96, 5.77], "O67": [0.86, 5.82, 9.3], "O68": [6.89, 10.2, 3.76], "O69": [5.47, 5.98, 10.64], "O70": [3.55, 4.52, 8.88], "O71": [0.3, 2.2, 5.05], "O72": [9.04, 0.99, 5.26], "O73": [10.21, 4.85, 2.09], "O74": [9.87, 6.86, 4.19], "O75": [2.8, 9.53, 8.83], "O76": [7.05, 1.78, 7.45], "O77": [2.47, 1.4, 6.81], "O78": [3.68, 3.2, 3.19], "O79": [5.31, 6.98, 1.72], "O80": [2.21, 10.49, 2.44], "O81": [11.23, 1.38, 9.61], "O82": [0.78, 3.56, 7.61], "O83": [0.45, 10.33, 10.75], "O84": [5.43, 6.63, 7.86], "O85": [3.59, 0.8, 4.32], "O86": [8.13, 3.95, 4.2], "O87": [8.21, 5.77, 0.66], "O88": [6.28, 10.05, 0.96], "O89": [6.06, 6.34, 4.24], "O90": [0.99, 5.96, 0.57], "O91": [4.71, 11.34, 6.86], "O92": [3.79, 1.29, 1.13], "O93": [8.23, 3.04, 1.16], "O94": [2.86, 1.42, 9.79], "O95": [11.26, 6.31, 6.47], "O96": [3.17, 10.48, 11.45], "O97": [10.81, 7.54, 10.97], "O98": [0.94, 8.45, 4.29], "O99": [9.76, 8.92, 5.99], "O100": [7.98, 7.35, 9.24], "O101": [2.65, 7.69, 10.85], "O102": [6.69, 8.86, 6.8], "O103": [10.95, -0.05, 6.99], "O104": [8.41, 10.8, 7.94], "Cl105": [2.56, 10.01, 5.87]}}, "gap_in_hse06_ev": 5.22, "gap_in_r2scan_ev": 4.06, "levels": [{"charges": "+1/0", "above_valence_edge_in_hse06_ev": 4.44, "below_conduction_edge_in_hse06_ev": 0.78, "above_valence_edge_in_r2scan_ev": 3.61, "notes_on_hse06": ["Here a carrier lies mainly on the film's atoms beyond the defect's first neighbours at charge 0, in a trap that the film has anyway or that the defect made."]}, {"charges": "0/−1", "above_valence_edge_in_hse06_ev": 4.83, "below_conduction_edge_in_hse06_ev": 0.38, "above_valence_edge_in_r2scan_ev": 4.14, "notes_on_hse06": ["Here a carrier lies mainly on the film's atoms beyond the defect's first neighbours at charge 0, in a trap that the film has anyway or that the defect made."]}], "vertical_levels": [{"from_charge": "−1", "to_charge": "0", "above_valence_edge_in_hse06_ev": 2.05, "below_conduction_edge_in_hse06_ev": 3.17}], "states_in_hse06": [{"charge": "+1", "unpaired_electrons": 0, "lowest_of_the_charges_tried_at_fermi_levels": "below 4.44 eV", "formation_energy_in_hse06_ev": -0.3, "formation_energy_in_r2scan_ev": 0.43, "correction_included_in_hse06_ev": 0.19, "bonds_of_the_added_Cl": "Al at 2.14, La at 3.01, La at 3.06 Å", "unpaired_electrons_tried_in_either_method": [0], "starts": {"HSE06": 1, "r²SCAN": 8}, "largest_force_ev_per_angstrom": 0.033, "relaxed_positions_of_atoms_that_moved_over_0.15_angstrom": {"Al2": [2.63, 7.7, 4.45], "Al19": [4.77, 6.99, 3.27], "Al20": [3.34, 0.35, 5.9], "La24": [6.93, 4.45, 6.2], "La28": [3.62, 5.84, 0.16], "O46": [3.14, 6.17, 3.56], "O48": [6.15, 3.96, 8.52], "O52": [9.11, 3.93, 6.99], "O65": [5.88, 1.47, 3.21], "O66": [5.26, 2.76, 5.77], "O69": [5.74, 5.88, 10.54], "O70": [3.53, 4.79, 9.14], "O75": [2.96, 9.7, 8.77], "O76": [6.92, 1.32, 7.87], "O77": [2.53, 1.51, 6.89], "O78": [3.81, 3.38, 3.2], "O79": [5.22, 6.77, 1.61], "O91": [4.66, 11.2, 6.68], "O98": [0.96, 8.23, 4.12], "O101": [2.66, 7.7, 10.68], "Cl105": [1.95, 10.07, 5.93]}}, {"charge": "0", "unpaired_electrons": 1, "carriers": "some trapped elsewhere in the film", "lowest_of_the_charges_tried_at_fermi_levels": "above 4.44 eV and below 4.83 eV", "formation_energy_in_hse06_ev": 4.13, "formation_energy_in_r2scan_ev": 4.04, "bonds_of_the_added_Cl": "Al at 2.14, La at 3.02, La at 3.10 Å", "atoms_with_most_spin": [{"atom": "La42", "spin": 0.21, "from_the_added_atom_angstrom": 6.7, "bonds": "O at 2.26, O at 2.29, O at 2.40, O at 2.52, O at 2.54, O at 3.03 Å"}, {"atom": "La26", "spin": 0.18, "from_the_added_atom_angstrom": 4.2, "bonds": "O at 2.17, O at 2.48, O at 2.56, O at 2.56, O at 2.64, O at 2.71, O at 2.81, O at 3.07 Å"}, {"atom": "La40", "spin": 0.13, "from_the_added_atom_angstrom": 6.5, "bonds": "O at 2.34, O at 2.50, O at 2.56, O at 2.61, O at 2.69, O at 2.75, O at 2.76 Å"}], "other_minima": [{"uncorrected_energy_over_this_in_hse06_ev": 0.54, "unpaired_electrons": 1}, {"uncorrected_energy_over_this_in_hse06_ev": 0.64, "unpaired_electrons": 1}], "unpaired_electrons_tried_in_either_method": [1], "starts": {"HSE06": 3, "r²SCAN": 17}, "largest_force_ev_per_angstrom": 0.029, "relaxed_positions_of_atoms_that_moved_over_0.15_angstrom": {"Al2": [2.64, 7.72, 4.45], "Al19": [4.78, 7.0, 3.26], "Al20": [3.33, 0.37, 5.92], "La24": [6.94, 4.4, 6.2], "La26": [1.45, 1.5, 2.85], "La28": [3.62, 5.83, 0.18], "La33": [9.73, 5.69, 8.49], "La36": [10.24, 0.96, 11.76], "La39": [4.78, 2.01, 8.16], "La40": [10.27, 4.37, 4.64], "O43": [8.71, -0.11, 1.78], "O46": [3.15, 6.19, 3.57], "O48": [6.14, 3.95, 8.52], "O52": [9.09, 3.88, 7.0], "O56": [8.76, 9.56, 10.91], "O62": [5.27, 3.84, 0.84], "O65": [5.86, 1.49, 3.2], "O66": [5.25, 2.74, 5.78], "O69": [5.72, 5.87, 10.53], "O70": [3.52, 4.74, 9.14], "O75": [2.91, 9.68, 8.78], "O76": [6.92, 1.3, 7.89], "O77": [2.54, 1.52, 6.94], "O78": [3.83, 3.41, 3.21], "O79": [5.21, 6.75, 1.6], "O83": [0.31, 10.39, 10.81], "O85": [3.48, 0.95, 4.31], "O88": [6.15, 9.95, 1.03], "O91": [4.65, 11.2, 6.69], "O98": [0.96, 8.22, 4.13], "O101": [2.67, 7.69, 10.69], "O104": [8.43, 10.64, 7.92], "Cl105": [1.94, 10.08, 5.94]}}, {"charge": "−1", "unpaired_electrons": 0, "carriers": "on or beside the defect", "lowest_of_the_charges_tried_at_fermi_levels": "above 4.83 eV", "formation_energy_in_hse06_ev": 8.97, "formation_energy_in_r2scan_ev": 8.18, "correction_included_in_hse06_ev": -0.01, "bonds_of_the_added_Cl": "Al at 2.23, La at 3.03, La at 3.06 Å", "shortest_new_or_shortened_unbridged_contacts_between_the_films_cations": ["Al20–La32 at 3.36 Å"], "other_minima": [{"uncorrected_energy_over_this_in_hse06_ev": 0.21, "unpaired_electrons": 2, "carriers": "some trapped elsewhere in the film"}], "unpaired_electrons_tried_in_either_method": [0, 2], "starts": {"HSE06": 2, "r²SCAN": 20}, "largest_force_ev_per_angstrom": 0.012, "relaxed_positions_of_atoms_that_moved_over_0.15_angstrom": {"Al2": [2.66, 7.76, 4.52], "Al19": [4.74, 7.03, 3.21], "Al20": [3.56, 0.3, 5.74], "La24": [7.02, 4.12, 6.34], "La25": [4.61, 10.76, 2.66], "La26": [1.48, 1.49, 2.78], "La28": [3.59, 5.86, 0.11], "La30": [6.9, 10.8, 9.97], "La39": [4.86, 1.82, 8.1], "O44": [5.45, 1.21, 10.5], "O46": [3.11, 6.24, 3.57], "O48": [6.02, 3.91, 8.61], "O57": [5.23, 8.82, 10.2], "O69": [5.81, 5.82, 10.58], "O70": [3.48, 4.99, 9.32], "O76": [7.17, 1.87, 7.25], "O77": [2.66, 1.4, 6.85], "O78": [3.84, 3.52, 3.16], "O79": [5.18, 6.78, 1.56], "O82": [1.0, 3.53, 7.68], "O85": [3.33, 1.12, 4.2], "O88": [6.18, 10.05, 1.09], "O89": [6.09, 6.36, 4.08], "O91": [5.52, 11.03, 8.09], "O92": [3.65, 1.35, 1.22], "O98": [0.97, 8.25, 4.15], "O102": [6.74, 8.75, 6.69], "Cl105": [1.96, 10.08, 5.94]}}]}